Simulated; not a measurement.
{"film": "hydrogenated amorphous carbon (a-C:H) with 36% H", "gas": "HF", "method": "Plane-wave PAW DFT in VASP 6.6.1, at Γ, in fixed periodic cells with one neutral molecule or atom of the gas. The learned potential PET-MAD-S 1.6, with D3, proposed the sites and paths, and chose the optimiser's steps. Any structure here was then relaxed on r²SCAN+rVV10's own forces, with a cutoff of 400 eV and VASP's standard PAW datasets for most non-metals. Those settings also gave the vibrations, and leave multiple bonds such as N₂'s about 1% too long. Energies are single points at those structures, with more accurate datasets and a cutoff of 600 eV, in r²SCAN+rVV10, rev-vdW-DF2, PBE0-D3(BJ) and r²SCAN. The last lacks long-range dispersion, and any of them may prefer another site or path than the first's. Spin is assumed to be absent. Energies have no zero-point or thermal term, unless they say so.", "cells": "The film is modelled by 5 periodic cells, with no surface, which were chosen from 12 for a low energy and a wide gap. Each was built from chosen groups, with no dangling bond, by Wooten, Winer and Weaire's bond switching on our own rough springs, at a chosen 1.75 g/cm³, so its chemistry is assumed, and a deposited film has more defects. The learned potential PET-MAD-S 1.6 then relaxed each, with or without a brief anneal, and kept whichever of 20 or more local disturbances lowered it, and r²SCAN+rVV10 relaxed it to zero stress. This case tried 5 of them, with their atoms relaxed again in VASP.", "check_against_measurements": "This case has no verdict of its own. r²SCAN+rVV10's medians, with zero-point energy, were compared with measurements by marks that were set beforehand. For He, Ne, H₂, O₂, Ar and N₂ in plain, melt-quenched amorphous SiO₂ they're 0.07 eV from silica glass's heats of solution on average, and five bind too strongly. That passes the mark of 0.1 eV, but is 64% of their mean size, so it shows little more than that they're small. SiO₂ of ordinary density that was built by bond switching does the same.", "known_errors": "These are in r²SCAN+rVV10, with percentages of the values' mean size. A case's cells scatter by 0.12 eV (33%) on average, as a standard deviation, so a median of five is itself rough. In cells of 22 films, nearly all of light elements, eight k-points, relaxing at the final settings, or single points in a second code (our DFT code) each moved the value by at most 0.006 eV (under 2%) on average, as did eight copies of the cell with one molecule, in the learned potential. A harder search from another seed found a site more than 0.05 eV lower in 1 of 30 cells, by 0.38 eV (57% of that one).", "film_alone": {"atoms_in_a_cell": {"C": 96, "H": 54}, "density_g_per_cm3": 1.79, "median_gap_at_Γ_eV": {"r²SCAN+rVV10": 2.04, "rev-vdW-DF2": 1.89, "PBE0-D3(BJ)": 3.52, "r²SCAN": 2.05}}, "definitions": "A cell's energy of solution is that of moving one molecule or atom from the vacuum to the lowest site found in that cell, and is negative where it binds. The gas has to stay whole, with no new covalent bond, though it may bind to a metal's ion, and H₂O, NH₃, HF and H₂ to any cation. The potential relaxed it from dozens of starts in each cell, and r²SCAN+rVV10 from the lowest few of those. A real film also has rare sites that cells so small lack, which could hold the first of a gas more tightly. The gas's vibrations are harmonic, with the film held. One whose force constant is negative or under 0.05 eV/Å² is listed as soft, and is raised to that wherever it's used. The film's strain energy is that of its atoms as they stand, with the gas taken away, minus the relaxed film's. Two of the film's atoms count as bonded up to 0.33 Å beyond their covalent radii's sum, but not a metal to a metal, Si or Ge, nor two cations that only share an edge. A bond is listed as broken or made only if their distance also changes by more than 0.5 Å.", "cells_with_a_value": 5, "free_gas_in_r²SCAN+rVV10": {"bonds_Å": [0.929], "wavenumbers_per_cm": [4100]}, "median_energy_of_solution_eV": {"r²SCAN+rVV10": -0.6, "rev-vdW-DF2": -0.5, "PBE0-D3(BJ)": -0.47, "r²SCAN": -0.43}, "methods_with_dispersion_agree": {"on_the_sign": true, "spread_eV": 0.13, "as_a_percent_of_r²SCAN+rVV10's": 22}, "r²SCAN+rVV10's_median_with_the_gas's_zero-point_energy_eV": -0.54, "by_cell": {"cell 1": {"energy_above_the_free_gas_eV": {"r²SCAN+rVV10": -0.6, "rev-vdW-DF2": -0.5, "PBE0-D3(BJ)": -0.47, "r²SCAN": -0.43}, "r²SCAN+rVV10": {"zero-point_energy_above_the_free_gas's_eV": 0.05, "gas's_wavenumbers_per_cm": [70, 130, 150, 500, 700, 3400], "gas's_bonds_Å": [0.959], "nearest_contacts_Å": "H···C 2.12, H···H 2.16, H···C 2.28, F···H 2.39, F···H 2.45, F···H 2.47", "gas's_Bader_charge": -0.08, "from_its_centre_to_the_untouched_film's_nearest_atom_Å": 2.38, "film's_largest_move_Å": "H 0.07", "film's_strain_energy_eV": 0.01, "film's_bonds_changed": "none", "gas's_atoms_from_its_centre_Å": "F 0.04 -0.01 -0.03; H -0.70 0.18 0.55", "film's_atoms_within_4_Å_of_that_centre": "H 0.30 -2.33 0.49; H -1.58 -0.96 -1.60; H -1.08 1.56 -1.58; H -0.31 -1.28 2.09; H 2.39 -0.93 0.88; H 1.00 -0.05 -2.64; H -1.33 2.60 0.34; C -2.51 0.03 1.66; H -0.58 -0.57 -2.93; C 0.93 0.68 2.82; C -2.15 1.39 -1.72; C -2.31 1.36 1.66; C 0.30 1.84 2.57; C -1.61 -0.80 -2.68; H 0.64 2.60 1.88; H 0.35 1.67 -2.83; C 0.45 -3.34 0.08; C -0.72 -1.19 3.11; C -2.39 2.37 0.55; C 2.89 -0.57 1.78; C 2.29 0.23 2.66; H 2.56 0.67 -2.35; C -2.95 1.84 -0.75; C -0.12 -3.37 -1.31; C 2.02 -0.04 -3.02; C -2.20 -0.76 2.93; C 0.67 -2.92 -2.30; H 3.18 -2.03 -0.47; C 0.17 -0.15 3.82; H 2.59 2.66 0.99; H -3.83 -0.44 -0.08; C -2.49 0.49 -2.90; H -2.80 -2.36 -1.32; C -3.77 -0.53 1.01"}}, "cell 2": {"energy_above_the_free_gas_eV": {"r²SCAN+rVV10": -0.6, "rev-vdW-DF2": -0.54, "PBE0-D3(BJ)": -0.5, "r²SCAN": -0.44}, "r²SCAN+rVV10": {"zero-point_energy_above_the_free_gas's_eV": 0.05, "gas's_wavenumbers_per_cm": [50, 80, 140, 470, 630, 3500], "gas's_bonds_Å": [0.954], "nearest_contacts_Å": "H···C 2.04, H···H 2.33, H···C 2.37, H···H 2.42, H···H 2.48, F···H 2.71", "gas's_Bader_charge": -0.08, "from_its_centre_to_the_untouched_film's_nearest_atom_Å": 2.75, "film's_largest_move_Å": "H 0.02", "film's_strain_energy_eV": 0.01, "film's_bonds_changed": "none", "gas's_atoms_from_its_centre_Å": "F 0.00 0.04 -0.03; H -0.08 -0.71 0.56", "film's_atoms_within_4_Å_of_that_centre": "H -1.11 2.43 -0.65; H 1.98 -1.96 -0.01; H 0.37 -2.77 -0.42; C 0.88 -1.95 1.85; H -0.66 0.13 2.76; H 2.65 0.76 -1.44; H 2.48 0.08 1.92; H -2.84 0.23 -1.34; H 1.53 2.69 -0.85; H 0.18 1.82 -2.65; C 2.06 -2.30 1.03; C -0.30 -2.59 1.98; H 1.35 1.05 2.84; C -2.73 -1.39 1.29; C -3.30 -0.19 0.73; C 1.08 -1.07 3.05; C -2.52 -2.33 0.34; C 1.96 0.14 2.87; C -0.34 -0.69 3.42; C -3.48 -0.48 -0.78; H -0.16 3.37 1.28; C -2.99 -1.91 -0.91; H 3.14 1.46 1.23; H 2.92 -1.77 1.42; C -1.24 3.43 -1.08; C 0.16 -3.81 -0.19; C -1.11 -1.95 3.09; H 1.77 2.99 1.79; H -1.04 -3.33 -1.87; H -2.10 1.16 -3.16; H -2.19 2.99 1.45"}}, "cell 3": {"energy_above_the_free_gas_eV": {"r²SCAN+rVV10": -0.46, "rev-vdW-DF2": -0.38, "PBE0-D3(BJ)": -0.4, "r²SCAN": -0.31}, "r²SCAN+rVV10": {"zero-point_energy_above_the_free_gas's_eV": 0.06, "gas's_wavenumbers_per_cm": [80, 160, 170, 610, 700, 3320], "gas's_bonds_Å": [0.962], "nearest_contacts_Å": "H···C 1.97, H···C 2.09, F···H 2.12, H···H 2.22, F···H 2.24, H···H 2.26", "gas's_Bader_charge": -0.09, "from_its_centre_to_the_untouched_film's_nearest_atom_Å": 2.1, "film's_largest_move_Å": "H 0.05", "film's_strain_energy_eV": 0.01, "film's_bonds_changed": "none", "gas's_atoms_from_its_centre_Å": "F -0.04 -0.02 -0.01; H 0.83 0.37 0.11", "film's_atoms_within_4_Å_of_that_centre": "H -0.50 -0.87 1.89; H -0.61 -0.01 -2.17; H -0.19 2.34 0.03; H 1.35 -0.59 -1.87; H 0.15 1.81 1.96; C 2.47 1.08 0.93; C 2.63 1.31 -0.39; H -1.84 -2.39 0.31; C -0.38 -1.71 2.57; H 2.81 0.15 1.38; C -0.65 0.66 -3.01; H -1.42 2.25 -1.92; C 0.09 3.39 0.20; H -0.32 0.54 3.41; C 2.02 -0.78 -2.71; C 0.89 2.07 2.70; C 2.09 2.31 1.74; H -0.54 -3.53 0.52; H 2.42 -2.69 0.59; C -1.52 -3.24 0.94; H -2.22 2.43 1.76; H 2.25 -0.41 2.99; C 2.43 2.77 -0.78; C 1.68 3.34 0.49; C -1.64 1.79 -2.90; C 3.47 0.77 -1.43; H -0.98 -1.85 -3.21; C 0.67 0.90 3.72; C -1.33 -2.80 2.35; C 0.59 -1.67 3.50; H 2.15 -1.86 -2.76; H -3.28 0.51 -2.20"}}, "cell 4": {"energy_above_the_free_gas_eV": {"r²SCAN+rVV10": -0.49, "rev-vdW-DF2": -0.39, "PBE0-D3(BJ)": -0.35, "r²SCAN": -0.29}, "r²SCAN+rVV10": {"zero-point_energy_above_the_free_gas's_eV": 0.05, "gas's_wavenumbers_per_cm": [80, 160, 210, 470, 640, 3370], "gas's_bonds_Å": [0.96], "nearest_contacts_Å": "H···C 1.95, H···C 2.05, F···H 2.12, F···H 2.20, F···H 2.42, H···C 2.57", "gas's_Bader_charge": -0.08, "from_its_centre_to_the_untouched_film's_nearest_atom_Å": 2.1, "film's_largest_move_Å": "H 0.04", "film's_strain_energy_eV": 0.02, "film's_bonds_changed": "none", "gas's_atoms_from_its_centre_Å": "F -0.02 0.04 0.02; H 0.34 -0.75 -0.38", "film's_atoms_within_4_Å_of_that_centre": "H 1.18 0.74 1.62; H -1.64 0.80 1.30; H -0.03 2.44 -0.28; H 0.16 -0.54 2.57; C 0.03 -2.59 -0.94; C 2.24 0.63 1.76; C -2.71 -0.55 -0.98; C 1.12 -2.18 -1.63; H 0.33 2.25 1.93; C 2.89 0.84 0.34; C -1.34 -2.40 -1.39; H -2.31 -1.96 0.59; C 3.06 -0.33 -0.62; C 2.43 1.89 -0.69; C -2.24 -0.37 -2.24; C -2.52 -1.94 -0.48; C 0.93 -1.27 2.88; C -2.58 1.23 1.64; C 0.51 3.38 -0.09; C 0.89 -2.56 2.09; C 0.95 -1.60 -3.00; H -1.17 -2.99 1.54; C -1.60 -1.67 -2.73; C 2.38 -0.71 2.62; C 3.10 0.09 -1.91; C 2.74 1.50 -1.95; C -0.17 -3.43 1.49; C 0.22 -3.76 0.00; C -3.73 0.50 -0.64; H 0.31 3.70 0.92; C 3.39 -1.76 -0.37; C 2.40 -2.81 -1.04; C 2.05 3.25 -0.30; C -0.32 -1.58 -3.56; C 0.50 2.68 2.90"}}, "cell 5": {"energy_above_the_free_gas_eV": {"r²SCAN+rVV10": -0.62, "rev-vdW-DF2": -0.57, "PBE0-D3(BJ)": -0.53, "r²SCAN": -0.47}, "r²SCAN+rVV10": {"zero-point_energy_above_the_free_gas's_eV": 0.05, "gas's_wavenumbers_per_cm": [50, 70, 170, 610, 700, 3310], "gas's_bonds_Å": [0.962], "nearest_contacts_Å": "H···C 1.90, H···H 2.14, H···C 2.22, H···H 2.52, H···H 2.58, F···H 2.59", "gas's_Bader_charge": -0.08, "from_its_centre_to_the_untouched_film's_nearest_atom_Å": 2.6, "film's_largest_move_Å": "H 0.07", "film's_strain_energy_eV": 0.02, "film's_bonds_changed": "none", "gas's_atoms_from_its_centre_Å": "F 0.05 0.01 0.01; H -0.86 -0.26 -0.18", "film's_atoms_within_4_Å_of_that_centre": "H 0.66 -1.82 1.74; H 0.54 0.27 -2.54; C -2.69 -0.79 -0.24; H -0.74 -2.66 0.57; H -0.37 -2.44 -1.46; H -0.63 2.42 -1.43; H -2.91 0.13 0.31; H -1.52 2.54 0.58; C -2.51 -0.68 -1.59; H 1.62 -2.71 -0.06; H 0.55 0.16 3.19; C -0.10 0.01 -3.39; H 2.08 1.53 -2.41; C -0.87 -2.41 -2.43; C -1.41 0.83 -3.14; C -2.57 0.53 -2.40; C -1.68 -3.03 1.01; C -2.91 -2.12 0.52; C 1.01 -2.51 2.51; C -1.69 -1.50 3.07; C -0.18 -1.51 -3.49; C -1.26 3.32 -1.44; C -1.63 3.47 0.03; C -2.30 -1.89 -2.42; H -0.52 2.70 2.74; C -2.83 -0.89 2.65"}}}, "run_times": ["r²SCAN+rVV10 relaxation and vibrations of the free gas, in VASP (2 atoms): 341 s on 16 vCPUs (Intel Xeon).", "single points in r²SCAN+rVV10, then rev-vdW-DF2, then r²SCAN, then PBE0-D3(BJ), in VASP, 16 runs (2 to 152 atoms): 238 to 1,446 s each on 16 vCPUs (AMD EPYC, Intel Xeon).", "r²SCAN+rVV10 relaxation of the film alone, in VASP, 7 runs (150 atoms): 154 to 310 s each on 16 vCPUs (AMD EPYC).", "the search for sites and paths with the learned potential PET-MAD-S 1.6, 5 runs (152 atoms): 3,920 to 10,357 s each on 16 vCPUs (AMD EPYC).", "r²SCAN+rVV10 relaxation of the gas at a site, in VASP, 20 runs (152 atoms): 167 to 397 s each on 16 vCPUs (AMD EPYC, Intel Xeon).", "r²SCAN+rVV10 search for the saddle at a top, in VASP, 18 runs (152 atoms): 291 to 2,959 s each on 16 vCPUs (AMD EPYC, Intel Xeon).", "r²SCAN+rVV10 relaxations from both sides of the highest top, in VASP, 5 runs (152 atoms): 1,028 to 1,408 s each on 16 vCPUs (AMD EPYC, Intel Xeon).", "single points in r²SCAN+rVV10, in VASP, 10 runs (150 atoms): 141 to 269 s each on 16 vCPUs (AMD EPYC, Intel Xeon).", "r²SCAN+rVV10 vibrations of the gas in the held film, in VASP, 10 runs (152 atoms): 478 to 2,102 s each on 16 vCPUs (AMD EPYC, Intel Xeon)."]}